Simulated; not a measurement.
{"formula": "CuNbO3", "space_group": "C2/m", "property": "Seebeck coefficient against doping and temperature", "of": {"carriers": "holes"}, "method": {"name": "Boltzmann equation at a constant relaxation time, on HSE06's bands with spin–orbit coupling, as our own script fitted them to its levels and r²SCAN's", "program": "The DFT code and BoltzTraP2 26.3.1"}, "notes": ["BoltzTraP2 interpolated the bands from 152 k-points that symmetry leaves distinct, and misses further points near the edges by about 1 meV.", "Each mass is that of one parabolic band with as many holes and the same conductivity or Seebeck coefficient.", "The values without an axis are for grains of all orientations side by side. In so low a symmetry the axes are the conductivity's principal ones, which are found anew at each doping and temperature.", "While one sign of carrier conducts, the coefficient depends on how the relaxation time changes with energy, and not on its length. The second set of values has scattering in proportion to the density of states, which in doped crystals missed measurements by more, nearly always falling short, and sometimes had the wrong sign.", "Doping only moves the Fermi level in the static crystal's bands, which is crude at 10²¹ per cm³. Phonon drag and polarons are left out, and whether the crystal can be so doped or so heated isn't calculated.", "The remaining notes are on the crystal's structure and ground state.", "r²SCAN binds monovalent Cu in oxides too weakly against divalent Cu and the metal, by about 0.1 eV for each Cu atom in our test against measurement. So it makes Cu₂O unstable against CuO and Cu, though the real one is stable.", "r²SCAN puts Cu's and Ag's filled d levels too high, so such a compound's gap is typically 0.8 to 1.5 eV too narrow, and can close."], "caution": "Some of these results are doubtful; see the notes after them.", "structure": {"cell": {"a": 9.545, "b": 8.549, "c": 6.746, "beta": 90.47}, "sites": [["Cu", "4g", 0, 0.1536, 0], ["Cu", "4i", 0.2184, 0, 0.2057], ["Nb", "4h", 0, 0.2015, 0.5], ["Nb", "4i", 0.2519, 0, 0.7297], ["O", "4i", 0.1287, 0, 0.4435], ["O", "4i", 0.3161, 0, 0.9803], ["O", "8j", 0.0956, 0.1636, 0.761], ["O", "8j", 0.131, 0.3381, 0.3913]], "relaxed_in": "r²SCAN", "starting_structure": "a measured one from the Crystallography Open Database"}, "values": {"net_doping_per_cm3": [1e+18, 1e+19, 1e+20, 1e+21], "seebeck_coefficient_microvolt_per_K": {"300 K": [787, 588, 390, 188], "600 K": [826, 628, 429, 229], "900 K": [844, 645, 446, 246]}, "seebeck_coefficient_with_scattering_by_density_of_states_microvolt_per_K": {"300 K": [813, 614, 418, 233], "600 K": [870, 671, 473, 273], "900 K": [873, 675, 476, 274]}, "seebeck_coefficient_by_axis_microvolt_per_K": {"best conducting": {"300 K": [784, 585, 386, 184], "600 K": [828, 629, 431, 232], "900 K": [851, 653, 454, 255]}, "second": {"300 K": [802, 604, 405, 202], "600 K": [820, 622, 423, 220], "900 K": [827, 629, 430, 227]}, "third": {"300 K": [771, 573, 374, 177], "600 K": [832, 634, 436, 237], "900 K": [849, 650, 452, 250]}}, "conductivity_over_relaxation_time_1e18_per_ohm_m_s": {"300 K": [0.0018, 0.018, 0.18, 1.6], "600 K": [0.0013, 0.013, 0.13, 1.2], "900 K": [0.0011, 0.011, 0.11, 1.1]}, "conductivity_over_relaxation_time_by_axis_1e18_per_ohm_m_s": {"best conducting": {"300 K": [0.0027, 0.027, 0.27, 2.5], "600 K": [0.0019, 0.019, 0.19, 1.8], "900 K": [0.0017, 0.017, 0.17, 1.6]}, "second": {"300 K": [0.0016, 0.016, 0.16, 1.5], "600 K": [0.0012, 0.012, 0.12, 1.2], "900 K": [0.001, 0.01, 0.1, 0.95]}, "third": {"300 K": [0.00099, 0.0098, 0.097, 0.84], "600 K": [0.0007, 0.007, 0.069, 0.66], "900 K": [0.00062, 0.0062, 0.061, 0.59]}}, "fermi_level_below_the_valence_band_top_eV": {"300 K": [-0.19, -0.13, -0.07, -0.01], "600 K": [-0.42, -0.3, -0.18, -0.06], "900 K": [-0.65, -0.48, -0.3, -0.11]}, "conductivity_mass_in_electron_masses": {"300 K": [16, 16, 16, 17], "600 K": [22, 22, 22, 23], "900 K": [26, 26, 26, 26]}, "seebeck_mass_in_electron_masses": {"300 K": [9.7, 9.7, 9.6, 8.7], "600 K": [6.6, 6.6, 6.5, 6.1], "900 K": [5.0, 5.0, 5.0, 4.7]}, "highest_power_factor_over_relaxation_time_1e10_W_per_m_K2_s": {"300 K": 5.8, "600 K": 6.4, "900 K": 6.4}, "doping_at_that_power_factor_per_cm3": {"300 K": 9e+20, "600 K": 1e+21, "900 K": 1e+21}, "seebeck_coefficient_at_that_power_factor_microvolt_per_K": {"300 K": 195, "600 K": 229, "900 K": 246}, "gap_of_these_bands_eV": 2.19}, "ground_state": {"method": "r²SCAN", "program": "dft", "energy_above_hull_meV_per_atom": 32, "magnetic_order": "none"}, "notes_on_the_results": {"notes": ["The holes are so heavy that they may hop rather than move in bands, which the calculation assumes.", "The bands are r²SCAN's, corrected by a fit to HSE06's own levels at 50 k-points. Near the edges the fit misses a point that is left out of it by about 12 meV, on average.", "The bands have a gap of 2.19 eV, against a gap of 1.22 eV in r²SCAN with spin–orbit coupling.", "Within 0.3 eV of their top, the valence bands have maxima at Γ (one valley), at the zone-boundary point k = (1, 0, −0.5) (one valley, 0.02 eV lower) and at the zone-boundary point k = (1, 0, −0.5) (one valley, 0.06 eV lower). Here k is in the reciprocal axes of the conventional cell. Valleys with a barrier of under 15 meV between them count as one.", "The highest power factor is sought among the dopings of 10¹⁷ to 10²¹ per cm³ that give the coefficient the carriers' own sign, and leave the Fermi level within 0.5 eV of the gap. At 600 and 900 K it is still rising at one of those limits."], "on_the_method": {"known_error": "In our only tests with gaps over 1 eV in r²SCAN, on three oxides and TiCoSb, whose gaps reach 2.2 eV, it fell short of all 14 measured coefficients, typically by a third."}}, "run_times": {"this_property": ["r²SCAN+SOC single point with band energies, 5 runs (20 atoms, 36 k-points): from 12 s (bands at 8 k-points) to 41 s (bands at 69 k-points) on 16 vCPUs (AMD EPYC), summing to 2.5 min.", "Gaussian-process model of a hybrid's correction to the bands, 4 runs: 2 s each on 4 vCPUs (AMD EPYC), summing to 8 s.", "HSE06+SOC single point with band energies, 6 runs (20 atoms, 18 k-points, light settings): from 79 s (bands at 6 k-points) to 1.7 min (bands at 9 k-points) on 32 vCPUs (AMD EPYC), summing to 8.8 min.", "BoltzTraP2, band interpolation and Boltzmann transport (20 atoms, 11 bands, 152 irreducible k-points): 4 s on 4 vCPUs (AMD EPYC).", "BoltzTraP2, band interpolation and search for valleys (20 atoms, 11 bands, 152 irreducible k-points): 2 s on 4 vCPUs (AMD EPYC).", "Together these used 5.4 vCPU-hours."]}}